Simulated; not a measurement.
{"property": "adsorption energy", "adsorbate": "Si2Cl6", "adsorbate_name": "hexachlorodisilane", "adsorbate_formula": "Cl6Si2", "surface": "bare rutile SnO₂(110)", "series": ["Adsorption of Si2Cl6 on bare oxides, changing the oxide", "Adsorption of Si2Cl6 on rutile SnO₂(110), changing how the surface is ended"], "definition": "The energy of the slab with one adsorbate, less those of the relaxed clean slab and the free adsorbate, so that a negative one means binding. It has no zero-point, thermal or spin–orbit term.", "method": "Plane-wave PAW DFT, with a dipole correction and Gaussian smearing of 0.01 eV, extrapolated to none. r²SCAN+rVV10 relaxed the slabs at a cutoff of 570 eV with the Γ point. rev-vdW-DF2, RPBE-D3, HSE06-D3 and ωB97M-V are self-consistent single points on those structures, at 510 eV (570 for ωB97M-V). D3 is the dftd3 library's, with zero damping for RPBE and Becke–Johnson damping for HSE06. The free adsorbate is in a box, at Γ. The DFT code's cutoffs are the middle of a smooth edge, and its single points have its search for lower electronic states. The slab's runs have no spin, and that with the adsorbate was tested for a magnetic state.", "slab": "The slab was cut from the bulk crystal, with 4 trilayers, of which the lowest 2 are held. Its back is bare and relaxed. Its cell has 96 O and 48 Sn, and one adsorbate on one side, which is 0.78 per nm².", "search": "The learned potential PET-MAD with D3 and another learned potential proposed poses from 240 starts and 48 further moves. DFT took a few steps in 10 trials, and went on to relax 5. The search was for the whole molecule, and didn't look for its reactions, whose products may lie much lower. Starts were put in contact, so a barrier may lie between the gas and a structure here.", "known_errors": "Against 25 measured energies of small molecules on bare MgO, TiO₂ and ZnO, r²SCAN+rVV10 passed our check. It missed them by 0.12 eV on average (20% of their mean), always binding too strongly, and changes between like cases by 0.08 eV (23%). The other methods' errors in the energies were 9% in rev-vdW-DF2, 17% in RPBE-D3, 24% in HSE06-D3 and 19% in ωB97M-V. None of those adsorbates had Cl or Si, so this case counts as unchecked. In 76 adsorptions of molecules on silicon and, less often, its oxide and nitride, mostly weak ones, the mean differences from our values corrected to CCSD(T) were 8% (0.05 eV) for r²SCAN+rVV10, 10% for rev-vdW-DF2, 12% for ωB97M-V, 15% for RPBE-D3 and 17% for HSE06-D3. In 70 random cases, two searches that were at least as thorough as this one differed by over 0.05 eV in five (by up to 1.2 eV, or about 50%), and in a sixth only one of them found a minimum with the molecule whole. So a lower structure is missed in a few per cent or more. In 25 cases, 1.3 to 2 times the area moved the energy by 0.02 eV on average (1%), and 0.19 at most. In 27 cases on nine crystalline faces, a slab half as thick again moved it by 0.01 eV on average (1%) and 0.08 at most, but on rutile TiO₂(110) the thickness moved it by up to 0.3 eV (12%).", "notes": ["Binding on this face changes with the number of layers. On the bare slab, split water is bound about 0.1 eV (6%) more weakly than with five or six."], "doubts": ["Some of these results are doubtful; see the notes after them."], "adsorption_energy_eV": {"r²SCAN+rVV10": -1.04, "rev-vdW-DF2": -0.8, "RPBE-D3": -0.68, "HSE06-D3": -1.19, "ωB97M-V": -1.14}, "agreement": "The 5 functionals agree on the sign. They span 0.51 eV, or 49% of r²SCAN+rVV10's value.", "lower_product_from_another_start": {"about": "So in r²SCAN+rVV10 the whole adsorbate is at best metastable. The barrier to this wasn't calculated and may be high, and other products may lie lower.", "mesh": "This state may have a partly filled band, so it and the clean slab also had single points with a Γ-centred 3×3 mesh. Those raise its energy in r²SCAN+rVV10 by 0.89 eV (15% of the first value), and give the values here. A rise from filling a band belongs to this coverage, and would be smaller for a more dilute adsorbate.", "binding": "It is split into Cl3OSi (with O from the slab, with no bond to the surface), Cl2Si (bonded to the surface's O) and Cl (bonded to the surface's Sn). Within the adsorbate 1 Si–Si and 1 Si–Cl bonds opened. Within the slab 2 Sn–O bonds opened.", "energy_from_the_same_zero_eV": {"r²SCAN+rVV10": -5.22, "rev-vdW-DF2": -5.17, "RPBE-D3": -4.59, "HSE06-D3": null, "ωB97M-V": null}, "why_null": {"HSE06-D3": "It was run only on the first mesh, which is too coarse for this state.", "ωB97M-V": "This state may have a partly filled band, which a hybrid with full exchange at long range doesn't suit."}, "the_same_on_the_first_mesh_which_is_too_coarse_eV": {"r²SCAN+rVV10": -6.1, "rev-vdW-DF2": -6.06, "RPBE-D3": -5.47, "HSE06-D3": -6.12, "ωB97M-V": null}}, "log10_of_the_desorption_rate_per_s": {"about": "Only an estimate, which takes the binding energy for the barrier. Its prefactor of 1e16 per second is assumed, and could be off by two or three powers of ten. Each 0.1 eV of error in the energy is about another, and r²SCAN+rVV10 mostly binds too strongly, so the true rate is probably higher, and may lie outside the range. A reaction may come first.", "150 °C": {"r²SCAN+rVV10": 4, "range_over_the_functionals": [2, 8]}, "300 °C": {"r²SCAN+rVV10": 7, "range_over_the_functionals": [6, 10]}}, "in_r²SCAN+rVV10": {"geometry": {"about": "A bond here is a distance within 0.4 Å of the sum of two covalent radii, or 0.3 Å with H, and a partial one within about 0.7 Å.", "binding": "Its Cl is near enough to the surface's Sn for a long or partial bond.", "bonds_to_the_surface": {"adsorbate Cl (which had bonds to 1 Si) to surface Sn (which had bonds to 5 O)": {"ang": [2.85], "bond_index_ICOBI": [0.21]}}, "height_of_its_lowest_Cl_over_the_outermost_O_ang": 1.3, "its_most_changed_bonds_free_and_adsorbed_ang": {"Si–Cl": [[2.033, 2.073], [2.034, 2.073], [2.034, 2.0], [2.033, 2.018]], "Si–Si": [[2.327, 2.33]]}, "largest_move_in_the_slab_but_for_H_ang": {"O": 0.07}, "shortest_distance_to_its_periodic_images_ang": 8.15}, "parts_of_the_energy_eV": {"straining_the_slab": 0.05, "straining_the_adsorbate": 0.07, "joining_the_two_in_those_shapes": -1.16}, "rVV10's_term_within_the_whole_eV": -0.52, "bader_charges_e": {"warning": "Some basins in these runs were ill defined or lay off the nuclei, so these charges are less sure than usual.", "net_on_the_adsorbate's_atoms": 0.12, "at_its_closest_bonds_before_and_after": {"adsorbate Cl (which had bonds to 1 Si)": [-0.76, -0.73], "surface Sn (which had bonds to 5 O)": [2.53, 2.54]}}, "dipole_of_the_free_adsorbate_debye": 0.0, "shift_of_the_vacuum_level_on_adsorption_eV": -0.95, "other_relaxed_structures_on_the_first_mesh": [{"binding": "1 of its Cl is bonded to 1 Sn of the surface.", "closest_bonds": ["adsorbate Cl (which had bonds to 1 Si) to surface Sn (which had bonds to 5 O), 2.80 Å"], "energy_from_the_same_zero_eV": -1.01}], "structure": {"about": "In Å, from the slab's nearest atom, with z along the outward normal.", "cell_ang": [[11.709, 0.0, 0.0], [4.018, 10.997, 0.0], [0.0, 0.0, 34.0]], "adsorbate": ["Si -1.93 -0.04 5.72", "Cl 0.04 -2.84 4.37", "Si -1.08 -1.25 3.93", "Cl -2.76 -1.82 2.85", "Cl 0.03 0.13 2.85", "Cl -0.38 0.66 6.83", "Cl -3.00 1.48 4.93", "Cl -3.10 -1.26 6.84"], "nearest_atoms_of_the_slab": ["Sn 0.00 0.00 0.00", "Sn -2.62 -1.84 0.00", "O 0.60 1.95 0.24", "O -4.66 -1.73 0.24", "O -3.23 -3.79 0.23", "O 2.04 -0.10 0.23", "O -2.03 0.11 0.19", "O 1.91 -2.73 1.54", "O -0.71 -4.56 1.54", "O -0.59 -1.94 0.23", "O -1.92 2.74 1.54", "O -4.54 0.91 1.54"]}}, "orbital_levels_from_the_vacuum_eV": {"about": "A thin slab's edges differ from a thick crystal's, and may be those of either face. An empty level within 1.2 eV of the vacuum is left out.", "r²SCAN+rVV10": {"clean_slab_over_the_whole_zone": {"highest_filled": -7.83, "lowest_empty": -6.4}, "free_adsorbate": {"highest_filled": -7.79, "lowest_empty": -1.72}, "with_the_adsorbate_on_the_mesh": {"highest_filled": -6.91, "lowest_empty": -5.42, "shares_of_those_on_the_adsorbate": [0.0, 0.01]}}, "HSE06": {"clean_slab_over_the_whole_zone": {"highest_filled": -8.64, "lowest_empty": -6.22}, "free_adsorbate": {"highest_filled": -8.34, "lowest_empty": -1.53}, "with_the_adsorbate_on_the_mesh": {"highest_filled": -7.74, "lowest_empty": -5.26, "shares_of_those_on_the_adsorbate": [0.0, 0.01]}}}, "notes_on_the_results": {"doubts": ["In the product from another start the highest filled level lies on the slab, and in HSE06 is 1.9 eV above that of the clean one, when both are counted from the vacuum on the slab's far side. That is close to the clean one's gap on the relaxations' mesh (2.4 eV), given that a transfer of charge also shifts the bands. So electrons have probably gone into the slab's conduction band. That energy may then depend more than usual on the coverage and the functional, and a self-trapped state, which could be lower, wasn't searched for."]}, "runs_below": "They are those on the slab with its adsorbate, and any that ran out of memory. The references' had like inputs, and are left out with their warnings. The first steps were stopped after six on purpose, which the DFT code can call a failure.", "run_times": ["relaxations with a learned potential, and not DFT (152 atoms): 39 s on one shared H100.", "search for poses with the learned potential PET-MAD-S 1.6.0 and D3 (152 atoms): 1,719 s on 16 vCPUs (AMD EPYC).", "r²SCAN+rVV10 first steps from several poses in the DFT code, 3 runs (152 atoms): 411 to 824 s each on 8 vCPUs (Intel Xeon).", "r²SCAN+rVV10 relaxation, 5 runs (152 atoms): 66 to 271 s each on 8 vCPUs (AMD EPYC, Intel Xeon).", "run in the DFT code that needed more memory, 5 runs: 95 to 2,585 s each on 8 vCPUs (AMD EPYC, Intel Xeon).", "r²SCAN+rVV10 single point, 4 runs (152 atoms): 114 to 209 s each on 16 vCPUs (AMD EPYC, Intel Xeon).", "rev-vdW-DF2 and RPBE single points, 2 runs (152 atoms): 52 to 65 s each on 8 vCPUs (AMD EPYC).", "HSE06 single point, 2 runs (152 atoms): 1,554 to 1,838 s each on 8 vCPUs (Intel Xeon).", "ωB97M-V single point, 2 runs (152 atoms): 1,388 to 2,598 s each on 16 vCPUs (AMD EPYC, Intel Xeon).", "rev-vdW-DF2 single point (152 atoms): 128 s on 16 vCPUs (Intel Xeon).", "RPBE single point (152 atoms): 69 s on 16 vCPUs (AMD EPYC)."]}